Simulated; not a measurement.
{"formula": "LiTl3Np2S6", "space_group": "C2/m", "property": "Mössbauer parameters", "of": {"nucleus": "237Np"}, "method": {"name": "r²SCAN+rVV10", "program": "dft", "known_error": "In our tests its isomer shifts missed 6 measured ones by 6 mm/s on average, of a range of 92."}, "notes": ["The parameters are for atoms at rest. They are calculated with harder PAW data than usual. Velocities are for the γ ray of 59.54 keV. The coupling is eQVzz, for the ground level's tabulated quadrupole moment Q of +3886 mb (Stone, IAEA, INDC(NDS)-0833, 2021).", "The isomer shift is against NpAl₂, from the density at the nucleus by a straight line that is fitted to the measured shifts of 6 sites. So few sites, of which only one is in a metal, make the known error itself unsure. The one of Np(VI) was missed by 16 mm/s when it was left out of the fit. We haven't compared this nucleus's calculated couplings with measured ones.", "Spin–orbit coupling is left out, which can move the gradients at and beside Tl and Np. In our tests it moved some heavy elements' by next to nothing, and Bi's in Bi₂Se₃ by over half.", "The gradients are those of the magnetic state, whose order, uneven filling of the orbitals or slight distortion can give a site a gradient or an asymmetry that the structure's symmetry forbids.", "The remaining notes are on the crystal's structure and ground state.", "A partly filled 5f shell has several states in r²SCAN, and a calculation can end in one that is up to 0.1 eV per atom above the lowest, with another gap and another ranking of the magnetic orders.", "The ground state's moments on neptunium are the spins alone, without the orbital moments that spin–orbit coupling brings. The real moments on neptunium, and their order, may be quite different, or they may vanish.", "r²SCAN puts the filled 5f levels of neptunium too high and the empty ones too low, so the real gap may be much wider than r²SCAN's. The ground state leaves out spin–orbit coupling, which may narrow or close its gap.", "r²SCAN+rVV10 can choose the wrong magnetic order, or give one to a crystal that really has none."], "structure": {"cell": {"a": 6.879, "b": 11.953, "c": 7.752, "beta": 106.9}, "sites": [["Li", "2a", 0, 0, 0], ["Tl", "2d", 0, 0.5, 0.5], ["Tl", "4h", 0, 0.1602, 0.5], ["Np", "4g", 0, 0.333, 0], ["S", "4i", 0.2781, 0, 0.8077], ["S", "8j", 0.2409, 0.1741, 0.2028]], "relaxed_in": "r²SCAN+rVV10", "starting_structure": "a calculated one from the Alexandria database"}, "values": {"sites": {"Np": {"isomer_shift_mm_per_s": -4, "quadrupole_coupling_mm_per_s": null}}}, "ground_state": {"method": "r²SCAN+rVV10", "program": "dft", "energy_above_hull_meV_per_atom": null, "magnetic_order": "antiferromagnetic"}, "notes_on_the_results": {"notes": ["At Np the calculation gives a quadrupole coupling eQVzz of +15.28 mm/s, from Vzz = +7.81 at 59° to its shortest bond (to S) and η = 0.05, with Vzz in 10²¹ V/m².", "No quadrupole coupling is given as a value, since the f shell may be partly filled, and this calculation can't be relied on for which of its orbitals are filled.", "No hyperfine field is given, since at Np it usually comes mostly from the 5f electrons' orbital moment, which needs spin–orbit coupling.", "The remaining notes are on the crystal's structure and ground state.", "The f electrons can settle in several states here, and a plain start needn't reach the lowest. So after a first relaxation and search of the magnetic orders, the DFT code searched for it, on coarse settings and with no symmetry imposed. The r²SCAN+rVV10 structure and order were then found again, starting from that search's orbitals. A lower state may still exist, as in a larger cell. The crystal isn't compared with competing phases, since their orbitals weren't searched in that way. The ground state wasn't run with spin–orbit coupling, since such a run can't be started from chosen orbitals here."]}, "run_times": {"this_property": ["r²SCAN+rVV10 single point with electric field gradients (24 atoms, 80 k-points, spin-polarised, 800 eV cutoff): 16 min on 16 vCPUs (Intel Xeon)."]}}